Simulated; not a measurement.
{"formula": "YInGeS4", "space_group": "P2_1", "property": "band gap under pressure", "method": {"name": "r²SCAN+rVV10, from cells of slightly less and more volume with the shape and atoms relaxed, at 0 K", "program": "dft", "known_error": "In our tests of r²SCAN on nine mostly stiff crystals without moments, the gap's dE/d ln V was on average 1.0 eV from the measured one and its dE/dP 7 meV per GPa, though a soft crystal's error per GPa can be many times that."}, "notes": ["The remaining notes are on the crystal's structure and ground state.", "The gap in r²SCAN+rVV10 is typically 20 to 30% too narrow, by our tests."], "structure": {"cell": {"a": 6.434, "b": 6.637, "c": 8.433, "beta": 108.14}, "sites": [["Y", "2a", 0.2287, 0, 0.0527], ["In", "2a", 0.2756, -0.03, 0.5702], ["Ge", "2a", 0.2192, 0.5314, 0.8194], ["S", "2a", 0.0109, 0.2612, 0.7916], ["S", "2a", 0.0276, 0.275, 0.224], ["S", "2a", 0.424, 0.5431, 0.6539], ["S", "2a", 0.4347, 0.5927, 0.0781]], "relaxed_in": "r²SCAN+rVV10", "starting_structure": "a calculated one from the Open Quantum Materials Database"}, "values": {"gap_slope_with_pressure_meV_per_GPa": -130, "gap_slope_with_log_volume_eV": 3.54, "least_direct_gap_slope_with_log_volume_eV": 2.7, "hydrostatic_bulk_modulus_GPa": 27.2}, "ground_state": {"method": "r²SCAN+rVV10", "program": "dft", "energy_above_hull_meV_per_atom": 113, "band_gap_eV": 1.64, "magnetic_order": "none"}, "notes_on_the_results": {"notes": ["With 2% less and more volume (steps of 0.02 in ln V), and the shape and atoms relaxed, the pressure changes by +0.58 and −0.50 GPa, which is a bulk modulus of 27.2 GPa. Each 1% of volume changes a by 0.21%, b by 0.26% and c by 0.48%, and the angles too.", "The r²SCAN+rVV10 gap changes by −71 meV when squeezed and by +71 meV when stretched, so dE/d ln V is 3.54 eV and dE/dP is −130.0 meV per GPa.", "The least direct gap changes by −53 meV when squeezed and by +55 meV when stretched, so its dE/d ln V is 2.70 eV and its dE/dP is −99.4 meV per GPa."]}, "run_times": {"this_property": ["r²SCAN+rVV10 relaxation in a fixed cell, 7 runs (14 atoms, 120 k-points): from 24 s (3 steps) to 48 s (6 steps) on 16 vCPUs (Intel Xeon), summing to 4.1 min.", "r²SCAN+rVV10 single point with band energies, 3 runs (14 atoms): from 7 s (30 k-points, bands at 52 k-points) to 26 s (24 k-points, bands at 53 k-points) on 16 vCPUs, summing to 48 s.", "Together these used 79 vCPU-minutes."]}}